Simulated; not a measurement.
{"formula": "Rh5Ge3", "space_group": "Pbam", "property": "surface energy and work function", "of": {"face": "(1 0 0)", "termination": "2 Rh, with Ge at 0.38 Å beneath it as cut"}, "method": {"name": "r²SCAN on a slab", "program": "dft", "known_error": "In our r²SCAN tests, work functions were 0.2 eV too low on average and up to 0.7 (37 faces of 16 crystals), and five elements' mean surface energies within 21% of measurement; compounds' are untested."}, "notes": ["The surface stress is rough: in our test on one face of a metal, it went from 0.8 to 1.9 N/m with the mesh and the thickness.", "The cut breaks 29.0 Rh–Rh (2.84 to 2.93 Å) and 24.2 Rh–Ge (2.40 to 3.08 Å) bonds per nm², for the two new faces together.", "The slab is bare and stoichiometric. A learned potential (PET-OMat) chose its cut and starting positions, from which r²SCAN relaxed it. A reconstruction may have been missed, and no other thickness was tried."], "values": {"surface_energy_J_per_m2": 1.58, "work_function_eV": 4.51, "tensile_surface_stress_averaged_over_directions_N_per_m": 1.4, "outer_atoms_move_out_from_slab_middle_A": {"Rh": {"least": -0.38, "greatest": -0.12}}}, "structure": {"cell": {"a": 5.482, "b": 10.497, "c": 3.943}, "sites": [["Rh", "2a", 0, 0, 0], ["Rh", "4g", 0.1596, 0.2856, 0], ["Rh", "4h", 0.1637, 0.6085, 0.5], ["Ge", "2c", 0, 0.5, 0], ["Ge", "4h", 0.0917, 0.8444, 0.5]], "relaxed_in": "r²SCAN", "starting_structure": "a calculated one from the Materials Project", "slab": {"atoms": 32, "thickness_A": 11.0, "surface_cell": {"a": 3.94, "b": 10.5, "gamma": 90.0}}}, "ground_state": {"method": "r²SCAN", "program": "dft", "energy_above_hull_meV_per_atom": 25, "magnetic_order": "none"}, "run_times": {"this_property": ["The learned potential PET-OMat, first guess at the structure, which DFT may not use (16 atoms): 8 s on 4 vCPUs (AMD EPYC).", "The learned potential PET-OMat, screening and relaxations of candidate slabs, 4 runs (at most 112 atoms): from 38 s (1 face) to 3.6 min (13 faces) on 16 vCPUs, summing to 7.2 min.", "r²SCAN relaxation in a fixed cell, 4 runs (cell with vacuum): from 18 s (16 atoms, 70 k-points, 5 steps) to 2.6 min (48 atoms, 40 k-points, 5 steps) on 16 vCPUs, summing to 5.0 min.", "r²SCAN single point, 5 runs: from 13 s (16 atoms, 980 k-points) to 2.3 min (48 atoms, 70 k-points, cell with vacuum) on 16 vCPUs, summing to 5.2 min.", "r²SCAN single point, 3 runs: from 97 s (16 atoms, 980 k-points) to 4.3 min (32 atoms, 490 k-points) on 4 vCPUs, summing to 8.0 min.", "Together these used 5.2 vCPU-hours.", "These runs were for 4 cuts of its faces together."]}}